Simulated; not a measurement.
{"formula": "C6H6AgNO3S", "space_group": "P2_1/c", "property": "point defect", "of": {"defect": "S vacancy"}, "method": {"name": "r²SCAN+rVV10 supercell at one k-point, searched from several starting structures in PBEsol, corrected for its size, and set against HSE06's band edges", "program": "VASP 6.6.1, with our DFT code for the band edges and the permittivity, and pydefect 0.10.1 for the correction", "known_error": "Seven anion vacancies' levels were 0.6 eV from measured ones on average; formation energies were 0.5 eV off for Schottky and Frenkel pairs, nearly all in halides, and a like calculation of neutral oxygen vacancies was 0.8 eV off."}, "notes": ["Charges from +2 to −2 were calculated, in a supercell of 72 atoms whose images lie 8.8 Å apart. There, at one mean-value k-point, away from Γ, VASP relaxed 17 defect structures with PBEsol, and then, with r²SCAN+rVV10, the best at each charge that the defect held. A relaxation stops, often at its first step in the second functional, once it is predicted to gain under 4 meV more in the first or 8 meV in the second, and that gain is counted. One that runs out of steps may have up to 50 meV left. The size correction (after Kumagai and Oba) uses a static permittivity of 4.2 to 5.2 by axis.", "Each charge's spin was chosen at a k-point that splits degenerate levels, and in PBEsol unless another came close there, so a higher one may be the true one. Only the nearest neighbours are listed, so longer bonds may be left out.", "The remaining notes are on the crystal's structure and ground state.", "r²SCAN+rVV10 puts Cu's and Ag's filled d levels too high, so such a compound's gap is typically 0.6 to 1.1 eV too narrow, and can close."], "caution": "Some of these results are doubtful; see the notes after them.", "values": {"stable_charges": null, "transition_levels": null, "formation_energy_with_fermi_level_at_valence_band_top_eV": null, "formation_energy_with_fermi_level_in_mid_gap_eV": null}, "structure": {"cell": {"a": 9.104, "b": 8.778, "c": 9.383, "beta": 100.9}, "sites": [["Ag", "4e", 0.0398, 0.2173, 0.1153], ["C", "4e", 0.3257, 0.093, 0.6258], ["C", "4e", 0.3716, 0.615, 0.7571], ["C", "4e", 0.3812, 0.0334, 0.7633], ["C", "4e", 0.4224, 0.1648, 0.5476], ["C", "4e", 0.4265, 0.676, 0.8941], ["C", "4e", 0.4674, 0.5433, 0.6793], ["O", "4e", 0.1067, 0.5046, 0.7608], ["O", "4e", 0.1247, 0.7263, 0.2069], ["O", "4e", 0.1652, 0.5822, 0.5285], ["N", "4e", 0.1712, 0.0803, 0.5673], ["H", "4e", 0.127, -0.0101, 0.613], ["H", "4e", 0.1519, 0.0657, 0.4573], ["H", "4e", 0.3053, 0.522, 0.3231], ["H", "4e", 0.3513, 0.7319, 0.9546], ["H", "4e", 0.3789, 0.2103, 0.4403], ["H", "4e", 0.4221, 0.4945, 0.5744], ["S", "4e", 0.1792, 0.6202, 0.6827]], "relaxed_in": "r²SCAN+rVV10", "starting_structure": "a measured one from the Crystallography Open Database"}, "ground_state": {"method": "r²SCAN+rVV10", "program": "our DFT code", "energy_above_hull_meV_per_atom": 235, "magnetic_order": "none"}, "notes_on_the_results": {"notes": ["The band edges are HSE06's, by our DFT code, 4.2 eV apart. Aligned by the mean electrostatic potential, HSE06's valence-band top lies 0.51 eV below r²SCAN+rVV10's, and its conduction-band bottom 0.41 eV above r²SCAN+rVV10's, whose gap is 3.30 eV with the supercell's settings. Unless it is said below, a deep level stays put while those edges move, so its depth changes by that edge's shift.", "The defect's levels aren't settled, since at a charge of +2 and 0 a run didn't finish or didn't settle, and at a charge of −2 the whole cell rearranged.", "The study goes on without counting those runs of the defect, so none of the numbers below is settled. That leaves no calculated state at a charge of −2, though one there may be stable. It may lie far lower, so any formation energy below may be far too high, and any charge beyond those that were calculated is a guess. As the Fermi level rises through the gap, the defect's charge goes from +1 to 0, then −1. (+1/0) lies 0.90 eV above the valence-band top and 3.32 eV below the conduction-band bottom. (0/−1) lies 2.18 eV above the valence-band top and 2.05 eV below the conduction-band bottom.", "At a charge of 0, with two unpaired electrons and 79% of the atoms' spin on two O, one O atom nearby moves 1.9 Å, and then has 1 O at 1.27 Å, while one other O atom moves 1.1 Å, and 4 atoms have between them formed 1 O–O bond of 1.27 Å and 1 C–O bond of 1.32 Å. At a charge of −1, with one unpaired electron and 88% of the atoms' spin on two O, one O atom nearby moves 2.2 Å, into the empty site, and then has 1 O at 1.35 Å, while one other O atom moves 1.3 Å, and 4 atoms have between them formed 1 C–O bond of 1.33 Å and 1 O–O bond of 1.35 Å. At a charge of +1, with three unpaired electrons and 59% of the atoms' spin on two O, one O atom nearby moves 1.9 Å, and then has 1 O at 1.25 Å, while 2 other O atoms move 0.9 to 1.6 Å, and 4 atoms have between them formed 1 O–O bond of 1.25 Å and 1 C–O bond of 1.28 Å.", "Formation energy, not settled: 5.19 eV with the Fermi level in mid-gap (4.29 eV at the valence-band top and 3.14 eV at the conduction-band bottom), with a chemical potential, counted from the element at 0 K, of −0.08 eV for S, in equilibrium with elemental C, solid AgS₂ (structure by analogy), solid Ag₂S from the Materials Project, solid H₂O from the Materials Project, solid (NH₄)₄(CO₃)(HCO₃)₂·H₂O from the Materials Project and solid NH₄HCO₃ from the Materials Project. By these energies the crystal can't form from H₂, N₂ and O₂ at 1000 K and 1 bar (−0.71 eV for H, −1.03 eV for N and −1.10 eV for O), so, of the growths that its competing phases allow, the one that needs the least of those gases is taken, whether or not it is the best. These energies put the crystal 235 meV per atom above its competing phases of other formulas, so it is taken as level with them, which narrows the chemical potentials' range or fixes them.", "At a charge of −1 the defect can capture a hole from the valence-band top, which frees 2.18 eV. Its luminescence isn't settled, since its levels aren't, so these numbers are only for information. The atoms then move, by 17.3 amu^½ Å in mass-weighted distance, and give 0.63 eV to phonons, so the emission peaks at 1.54 eV. Of that relaxation, 0.23 eV is the correction for the cell's size, mostly for the ions' polarisation beyond it. The motion and its forces are only those within the cell. By the forces that set off that motion, the phonons' mean energy is 71 meV, and so the Huang–Rhys factor is 9.0. That makes the band 0.50 eV wide at half its height in the cold, and 0.53 eV at 300 K. The two states' parabolas cross 0.94 eV up, which is the classical barrier to capture without light. Any error in HSE06's gap passes into these energies.", "At a charge of +2, 0 and −2 at least one starting structure didn't settle, or rearranged the whole cell, and is left out.", "These further numbers aren't settled. A state at a charge of −2 isn't counted, since the whole cell rearranged. If it is counted, then by r²SCAN+rVV10's own states, at +2, +1, 0, −1 and −2, (−1/−2) lies 0.95 eV below the conduction-band bottom."]}, "run_times": {"this_property": ["Our DFT code, r²SCAN single point, 2 runs (72 atoms): 11 s (18 k-points) and 20 s (60 k-points) on 16 vCPUs (AMD EPYC).", "Our DFT code, r²SCAN single point with band energies, 5 runs (72 atoms): from 12 s (24 k-points, bands at 4 k-points) to 28 s (18 k-points, bands at 47 k-points) on 16 vCPUs (AMD EPYC), summing to 1.8 min.", "Our DFT code, HSE06 single point with band energies (72 atoms, 8 k-points, bands at 1 k-point): 2.1 min on 32 vCPUs (Intel Xeon).", "Our DFT code, r²SCAN DFPT Γ-point phonons, permittivity and Born charges with their ground state (72 atoms, 18 k-points, further k-points of its own for the field's response): 3.9 min on 16 vCPUs (AMD EPYC).", "pydefect, finite-size charge corrections, 23 runs: 2 to 3 s each on 4 vCPUs, summing to 48 s.", "Its runs, timed or not, include those on the perfect crystal, and any on an element, but not those behind its hull of competing phases."]}}